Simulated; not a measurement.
{"material": "Pm-3m LaZn(111) on I4/mmm MoSi₂(110)", "family": "joints between two conductors", "design": {"substrate": "MoSi2", "film": "LaZn", "fit": 1}, "method": "One abrupt interface between two stoichiometric slabs in vacuum, at 0 K, with the film strained to the substrate. Indices are on the axes of each space group's standard setting. Each crystal was relaxed beforehand in r²SCAN+rVV10 in VASP. The learned potential PET-MAD ranked its faces and endings, and with D3 chose the arrangement, and but for magnetic metals and some other magnets set the film's thinning and inner displacements and each slab's far face, which DFT holds as they are. r²SCAN+rVV10 in our DFT code (PAW, 480 eV, dipole correction) relaxed up to 6 Å on each side of the interface, and the same atoms of each slab alone, for up to three pairs of endings. The values are those of the pair with the highest work of separation less the cost of its two cuts, which is the potential's less what the bare slabs gain in DFT.", "check_against_measurements": {"summary": "The works were compared with published values for 30 pairs. The 6 pairs of solid elements, whose values rest on estimated surface energies, were 0.27 J/m² off (root mean square), but the 24 of a metal on a carbide, nitride or boride, mostly measured as liquid drops and then raised by 28% (the median by which the solid metals' calculated surface energies exceed their liquids' measured surface tensions), were 1.3 J/m² too high on average, and their differences hardly beat predicting none (1.15 against 1.26 J/m²). The work functions of 41 faces, nearly all of elements, were 0.31 eV off, and 0.11 eV too low on average. Works between other compounds, and the distance, are unchecked. About a fifth of the library was added after this comparison: most of its magnets, ordered alloys and semimetals, every crystal of over 24 atoms, and those with Pr, Nd or a noble gas.", "properties": {"work of separation": {"bar": "missed, with an error in a change of 1.18 J/m², against a bar of 0.45 and 1.44 for predicting no change", "least_change_taken_as_resolved": "1.45 J/m²"}, "contact potential": {"bar": "missed, with an error in a change of 0.41 eV, against a bar of 0.30 and 0.82 for predicting no change", "least_change_taken_as_resolved": "0.45 eV"}}}, "warnings": ["Nothing tests how far the two crystals would react in time, or whether this interface could be grown. Other faces, endings or oxygen contents can give very different values."], "caution": "Some of these results are doubtful; see the notes after them.", "substrate": {"formula": "MoSi2", "space_group": "I4/mmm", "lattice_lengths_A": [3.198, 3.198, 7.817], "face": "(110)", "cells_in_the_ending": 1, "outer_planes_before_relaxing": "MoSi₂, MoSi₂ at 2.3 Å", "on_the_relaxed_bare_face": "each element's outermost atom lies at a depth of 0.0 Å for Si and 0.1 Å for Mo", "bare_work_function_eV": 4.17}, "film": {"formula": "LaZn", "space_group": "Pm-3m", "lattice_lengths_A": [3.736, 3.736, 3.736], "face": "(111)", "cells_in_the_ending": 1, "outer_planes_before_relaxing": "Zn, La at 1.1 Å, Zn at 2.2 Å", "on_the_relaxed_bare_face": "each element's outermost atom lies at a depth of 0.0 Å for Zn and 0.6 Å for La", "note": "The lattice lengths are the unstrained crystal's, and the bare levels the strained film's.", "bare_work_function_eV": 3.3}, "fit": "3 cells of LaZn(111) on 4 of MoSi₂(110), with [11-2] along [1-11], in 70.7 Å² and 108 atoms; the film is strained by −1.2% and −1.4% in the plane and +1.2% along its normal", "values": {"work_of_separation_J_per_m2": 2.65, "shortest_distance_across_A": 2.45, "contact_potential_eV": -0.87}, "standard_errors": {}, "definitions": {"work_of_separation_J_per_m2": "The energy to part the interface into two relaxed slabs, with the film still strained.", "shortest_distance_across_A": "The shortest distance between an atom of the substrate and one of the film.", "contact_potential_eV": "The film's work function less the substrate's, on the bare faces that join."}, "search": ["the learned potential PET-MAD, with D3's dispersion, relaxed 32 placings of 2 pairs of endings, and has a work of separation of 2.68 J/m² for this one", "MoSi₂ ends, before relaxing and in one cell of its face, in MoSi₂, MoSi₂ at 2.3 Å", "LaZn ends, before relaxing and in one cell of its face, in Zn, La at 1.1 Å, Zn at 2.2 Å"], "other_endings": ["in the same DFT with LaZn ending in La, Zn at 1.1 Å, La at 2.2 Å, which ranks 0.27 J/m² behind: contact potential −1.69 eV and work of separation 2.39 J/m², with a bare work function of 2.48 eV for LaZn and Zn–Si nearest across (its joined cell's furthest atom, of La, moved 1.13 Å)"], "bonding": "shortest distance across 2.45 Å (Zn–Si, the film's atom first); contacts within 1.17 times their covalent radii and 0.7 Å of both atoms' shortest: Zn–Si 11.3 per nm² at 2.45–2.65 Å, Zn–Mo 8.5 per nm² at 2.60–3.14 Å, La–Si 2.8 per nm² at 2.82 Å, La–Mo 1.4 per nm² at 3.04 Å", "structure": {"cell_A": [[9.031, 0.0, 0.0], [-4.502, 7.829, 0.0], [0.0, 0.0, 38.4]], "symbols": "Mo Si Si Mo Si Si Mo Si Si Mo Si Si Mo Si Si Mo Si Si Mo Si Si Mo Si Si Mo Si Si Mo Si Si Mo Si Si Mo Si Si Mo Si Si Mo Si Si Mo Si Si Mo Si Si Mo Si Si Mo Si Si Mo Si Si Mo Si Si Mo Si Si Mo Si Si Mo Si Si Mo Si Si La Zn La Zn La Zn La Zn La Zn La Zn La Zn La Zn La Zn La Zn La Zn La Zn La Zn La Zn La Zn La Zn La Zn La Zn", "substrate_atoms": 72, "positions_from_the_learned_potential_A": [[1.14, 1.96, 6.84], [-1.14, 3.28, 6.76], [3.41, 0.65, 6.76], [0.0, 0.0, 9.03], [2.25, 1.31, 8.98], [0.02, 2.61, 8.98], [1.13, 1.96, 11.25], [-1.13, 3.27, 11.25], [3.4, 0.65, 11.25], [4.53, 7.83, 13.49], [2.24, 1.31, 13.49], [0.01, 2.61, 13.48], [1.12, 1.96, 15.71], [-1.13, 3.27, 15.78], [3.42, 0.63, 15.72], [9.02, 0.01, 17.92], [2.25, 1.3, 17.78], [0.01, 2.57, 18.06], [-1.11, 5.88, 6.84], [-3.39, 7.19, 6.76], [1.16, 4.56, 6.76], [-2.25, 3.92, 9.03], [0.0, 5.23, 8.98], [-2.24, 6.52, 8.98], [-1.12, 5.87, 11.25], [-3.38, 7.18, 11.25], [1.15, 4.56, 11.25], [-2.25, 3.92, 13.5], [-0.01, 5.22, 13.51], [-2.23, 6.51, 13.51], [-1.12, 5.87, 15.77], [-3.37, 7.17, 15.78], [1.13, 4.57, 15.79], [6.76, 3.88, 17.94], [-0.01, 5.24, 18.17], [-2.22, 6.52, 18.17], [5.65, 1.96, 6.84], [3.38, 3.28, 6.76], [7.92, 0.65, 6.76], [4.52, 0.0, 9.03], [6.77, 1.31, 8.98], [4.53, 2.61, 8.98], [5.65, 1.96, 11.25], [3.38, 3.27, 11.25], [7.91, 0.65, 11.25], [0.01, 7.83, 13.49], [6.77, 1.31, 13.49], [4.54, 2.6, 13.49], [5.65, 1.95, 15.74], [3.38, 3.27, 15.74], [7.92, 0.65, 15.75], [4.53, 0.01, 17.92], [6.8, 1.28, 18.01], [4.49, 2.62, 18.01], [3.4, 5.88, 6.84], [1.13, 7.19, 6.76], [5.67, 4.56, 6.76], [2.27, 3.92, 9.03], [4.52, 5.23, 8.98], [2.28, 6.52, 8.98], [3.4, 5.87, 11.25], [1.13, 7.18, 11.25], [5.66, 4.56, 11.25], [2.26, 3.92, 13.49], [4.52, 5.22, 13.48], [2.28, 6.51, 13.48], [3.41, 5.87, 15.71], [1.11, 7.19, 15.72], [5.67, 4.56, 15.78], [2.28, 3.91, 17.92], [4.49, 5.21, 18.06], [2.27, 6.51, 17.78], [-0.73, 1.27, 31.64], [2.29, 6.5, 30.7], [5.29, 1.28, 29.59], [-0.73, 1.29, 28.57], [2.28, 6.51, 27.43], [5.29, 1.29, 26.39], [-0.73, 1.29, 25.29], [2.06, 6.6, 23.99], [5.51, 1.68, 23.06], [-0.72, 1.49, 20.61], [1.9, 6.68, 20.57], [5.67, 1.98, 20.06], [3.79, 3.88, 31.64], [2.28, 1.28, 30.7], [0.78, 3.89, 29.59], [3.79, 3.9, 28.57], [2.27, 1.29, 27.43], [0.78, 3.9, 26.39], [3.79, 3.9, 25.29], [2.45, 1.13, 23.98], [0.89, 3.68, 23.19], [3.91, 4.03, 20.64], [2.59, 1.05, 20.57], [1.01, 3.66, 20.18], [-0.72, 6.49, 31.64], [-2.23, 3.89, 30.7], [-3.73, 6.5, 29.59], [-0.72, 6.51, 28.57], [-2.24, 3.9, 27.43], [-3.73, 6.51, 26.39], [-0.72, 6.51, 25.29], [-2.12, 4.07, 24.17], [5.04, 6.46, 23.19], [-0.55, 6.84, 22.49], [-1.81, 4.67, 20.82], [4.95, 6.62, 20.18]], "relaxed_positions_A": [[1.14, 1.96, 6.84], [-1.14, 3.28, 6.76], [3.41, 0.65, 6.76], [0.0, 0.0, 9.03], [2.25, 1.31, 8.98], [0.02, 2.61, 8.98], [1.13, 1.96, 11.25], [-1.13, 3.27, 11.25], [3.4, 0.65, 11.25], [4.53, 7.83, 13.5], [2.25, 1.31, 13.51], [0.01, 2.61, 13.5], [1.13, 1.96, 15.72], [-1.13, 3.28, 15.81], [3.42, 0.63, 15.76], [9.01, 0.01, 17.95], [2.25, 1.3, 17.82], [0.03, 2.58, 18.06], [-1.11, 5.88, 6.84], [-3.39, 7.19, 6.76], [1.16, 4.56, 6.76], [-2.25, 3.92, 9.03], [0.0, 5.23, 8.98], [-2.24, 6.52, 8.98], [-1.12, 5.87, 11.25], [-3.38, 7.18, 11.25], [1.15, 4.56, 11.25], [-2.25, 3.91, 13.51], [-0.0, 5.22, 13.53], [-2.23, 6.51, 13.53], [-1.12, 5.87, 15.78], [-3.37, 7.17, 15.8], [1.13, 4.56, 15.8], [6.76, 3.88, 18.01], [-0.0, 5.27, 18.24], [-2.19, 6.53, 18.24], [5.65, 1.96, 6.84], [3.38, 3.28, 6.76], [7.92, 0.65, 6.76], [4.52, 0.0, 9.03], [6.77, 1.31, 8.98], [4.53, 2.61, 8.98], [5.65, 1.96, 11.25], [3.38, 3.27, 11.25], [7.91, 0.65, 11.25], [0.01, 7.83, 13.49], [6.77, 1.31, 13.51], [4.53, 2.61, 13.51], [5.65, 1.96, 15.75], [3.38, 3.27, 15.75], [7.92, 0.65, 15.75], [4.53, 0.02, 17.97], [6.8, 1.27, 18.02], [4.48, 2.61, 18.02], [3.4, 5.88, 6.84], [1.13, 7.19, 6.76], [5.67, 4.56, 6.76], [2.27, 3.92, 9.03], [4.52, 5.23, 8.98], [2.28, 6.52, 8.98], [3.4, 5.87, 11.25], [1.13, 7.18, 11.25], [5.66, 4.56, 11.25], [2.26, 3.92, 13.5], [4.52, 5.22, 13.5], [2.28, 6.52, 13.51], [3.41, 5.87, 15.72], [1.11, 7.19, 15.76], [5.67, 4.56, 15.81], [2.29, 3.9, 17.95], [4.49, 5.23, 18.06], [2.27, 6.51, 17.82], [-0.66, 1.4, 31.69], [2.36, 6.63, 30.75], [5.36, 1.42, 29.64], [-0.66, 1.42, 28.61], [2.35, 6.64, 27.47], [5.36, 1.42, 26.43], [-0.66, 1.42, 25.34], [2.19, 6.65, 24.12], [5.49, 1.65, 23.14], [-0.8, 1.53, 20.35], [2.01, 6.62, 20.62], [5.58, 1.83, 20.07], [3.86, 4.01, 31.69], [2.35, 1.41, 30.75], [0.85, 4.03, 29.64], [3.86, 4.03, 28.61], [2.34, 1.42, 27.47], [0.85, 4.03, 26.43], [3.86, 4.03, 25.34], [2.43, 1.28, 24.12], [0.82, 3.84, 23.21], [4.0, 3.98, 20.35], [2.48, 1.13, 20.62], [0.9, 3.75, 20.14], [-0.65, 6.62, 31.69], [-2.16, 4.02, 30.75], [-3.66, 6.64, 29.64], [-0.65, 6.64, 28.61], [-2.17, 4.03, 27.47], [-3.66, 6.64, 26.43], [-0.65, 6.64, 25.34], [-2.12, 4.12, 24.3], [5.2, 6.52, 23.21], [-0.57, 6.81, 22.46], [-1.92, 4.47, 20.97], [5.07, 6.56, 20.14]], "largest_force_eV_per_A": 0.07}, "notes_on_the_results": {"warnings": ["The joined cell has rearranged, moving an atom of Zn in LaZn by 1.7 Å, and another search could end elsewhere."]}, "run_times": ["structure search with the learned potential PET-MAD and D3 (108 atoms): 170 s on 16 vCPUs (AMD EPYC).", "r²SCAN+rVV10 relaxation of a slab in our DFT code, 5 runs (36 to 108 atoms): 84 to 461 s each on 16 vCPUs (Intel Xeon).", "r²SCAN+rVV10 single point of a slab in our DFT code, 5 runs (36 to 108 atoms): 99 to 183 s each on 16 vCPUs (Intel Xeon)."]}